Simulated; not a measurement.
{"formula": "GeH2I2", "space_group": "C2/m", "property": "electric field gradients and quadrupole couplings", "method": {"name": "r²SCAN+rVV10", "program": "dft", "known_error": "In our tests on 74 crystals, 83 quadrupole couplings of various elements lay typically 10% from the measured ones, and within 25% four times in five, though small ones can be far off."}, "notes": ["The gradients are for atoms at rest. Vzz is the tensor's principal value of largest size. A coupling is the size of eQVzz/h, for the isotope's tabulated quadrupole moment Q (Stone, IAEA, INDC(NDS)-0833, 2021).", "Spin–orbit coupling is left out, which can move the gradients at and beside I. In our tests it moved some heavy elements' by next to nothing, and Bi's in Bi₂Se₃ by over half.", "Our tests had no ²H.", "The remaining notes are on the crystal's structure and ground state.", "The gap in r²SCAN+rVV10 is typically 20 to 30% too narrow, by our tests.", "With spin–orbit coupling a gap in r²SCAN+rVV10 is usually too narrow, so it needn't be nearer the real one than the gap without."], "values": {"sites": {"Ge": {"Vzz_1e21_V_per_m2": 0.36, "asymmetry": 0.11, "isotope": "73Ge", "quadrupole_coupling_size_MHz": 1.68, "highest_NQR_line_MHz": 0.28}, "H": {"Vzz_1e21_V_per_m2": 3.25, "asymmetry": 0.0, "isotope": "2H", "quadrupole_coupling_size_MHz": 0.224, "highest_NQR_line_MHz": 0.168}, "I": {"Vzz_1e21_V_per_m2": 1.01, "asymmetry": 0.06, "Vzz_axis": "at 49° to its shortest bond (to Ge)", "isotope": "127I", "quadrupole_coupling_size_MHz": 16.8, "highest_NQR_line_MHz": 5.05}}}, "structure": {"cell": {"a": 7.305, "b": 4.223, "c": 9.049, "beta": 90.18}, "sites": [["Ge", "2a", 0, 0, 0], ["H", "4i", 0.0345, 0, 0.5304], ["I", "4i", 0.3329, 0, 0.8066]], "relaxed_in": "r²SCAN+rVV10", "starting_structure": "a calculated one from the Alexandria database"}, "ground_state": {"method": "r²SCAN+rVV10", "program": "dft", "energy_above_hull_meV_per_atom": 19, "magnetic_order": "none"}, "notes_on_the_results": {"notes": ["By Löwdin's projections, I's p orbital along the axis of Vzz holds 1.72 electrons, and the two across it 1.70 each on average. These counts move charge from anions to cations, so they compare only between sites with like neighbours, and to about 0.03 electron. In our tests an imbalance of under 0.2 electron followed the gradient poorly."]}, "run_times": {"this_property": ["r²SCAN+rVV10 single point with electric field gradients (5 atoms, 288 k-points): 12 s on 4 vCPUs (Intel Xeon).", "r²SCAN+rVV10 single point (5 atoms, 288 k-points): 18 s on 4 vCPUs (Intel Xeon).", "Together these used 2.0 vCPU-minutes."]}}